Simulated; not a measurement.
{"formula": "Sr2VWO6", "space_group": "C2/m", "property": "a calculation that gave no result", "of": {"calculation": "the spins' linear response", "settings": {"transition": "Néel", "functional": "r2SCAN"}}, "method": {"name": "the spins' linear response, for the crystal as relaxed in r²SCAN+U (U = 1 eV on V and 3 eV on W)", "program": "dft"}, "notes": ["The remaining notes are on the crystal's structure and ground state.", "The crystal's structure is within 0.1 Å of space group I4/m.", "The gap in r²SCAN+U may be too narrow, but a U on Mo or W can also open a gap in a crystal that is really a metal.", "The magnetic orders were compared without spin–orbit coupling, which is strong on W, and can change which is lowest.", "r²SCAN+U can choose the wrong magnetic order, or give one to a crystal that really has none."], "caution": "The crystal's structure or ground state is in some doubt; see the notes after the results.", "structure": {"cell": {"a": 7.858, "b": 7.977, "c": 5.561, "beta": 135.04}, "sites": [["Sr", "4g", 0, 0.2512, 0], ["V", "2c", 0, 0, 0.5], ["W", "2d", 0, 0.5, 0.5], ["O", "4h", 0, 0.2497, 0.5], ["O", "4i", 0.2294, 0, 0.4409], ["O", "4i", 0.2794, 0, 0.998]], "relaxed_in": "r²SCAN+U (U = 1 eV on V and 3 eV on W)", "starting_structure": "a calculated one from the Alexandria database"}, "ground_state": {"method": "r²SCAN+U", "program": "dft", "energy_above_hull_meV_per_atom": 0, "magnetic_order": "antiferromagnetic"}, "notes_on_the_results": {"notes": ["The calculation in r²SCAN gave no ordering temperature. The response leaves out the U with which the crystal was relaxed. In this calculation its electrons settled in a metallic state, which is probably not their lowest, so there are no values.", "The remaining notes are on the crystal's structure and ground state.", "The lowest calculated mixture of competing phases rests on the fitted energy of W, with which that metal's compounds are usually off by 0.1 eV for each of its atoms, and seldom by over 0.3. Alloys and other metal-rich compounds of W are left out in r²SCAN+U, and one of them might lower the mixture."]}, "run_times": {"this_calculation": ["r²SCAN single point (20 atoms, 64 k-points, spin-polarised, light settings): 32 s on 16 vCPUs (AMD EPYC)."]}}